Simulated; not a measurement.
{"formula": "KTcBr6Cl", "space_group": "P1", "property": "band gap", "method": {"name": "HSE06, without phonons or spin–orbit coupling", "program": "dft", "known_error": "In our one test on a magnet of a 4d or 5d metal HSE06's gap was about 2 eV wider than the measured one, and in 44 magnetic insulators of 3d metals it missed by 0.7 eV on average."}, "notes": ["Whether the gap is direct is judged in the zone of the magnetic cell, which is twice as large as the crystal's primitive cell and folds its bands.", "The remaining notes are on the crystal's structure and ground state.", "r²SCAN+rVV10 can choose the wrong magnetic order, or give one to a crystal that really has none."], "caution": "The crystal's structure or ground state is in some doubt; see the notes after the results.", "structure": {"cell": {"a": 7.138, "b": 6.922, "c": 7.464, "alpha": 65.52, "beta": 81.33, "gamma": 60.01}, "sites": [["K", "1a", 0, 0, 0], ["Tc", "1a", 0.3171, 0.4003, 0.7177], ["Br", "1a", 0.1082, 0.3036, 0.5693], ["Br", "1a", 0.0234, 0.5521, 0.9249], ["Br", "1a", 0.2062, 0.7969, 0.4357], ["Br", "1a", 0.4953, -0.0004, 1.0025], ["Br", "1a", 0.6541, 0.1714, 0.5519], ["Br", "1a", 0.5344, 0.5477, 0.8275], ["Cl", "1a", 0.5924, 0.3603, 0.198]], "relaxed_in": "r²SCAN+rVV10", "starting_structure": "a calculated one from the Alexandria database"}, "values": {"band_gap_eV": 2.3, "gap_type": "direct", "least_direct_gap_eV": 2.3}, "ground_state": {"method": "r²SCAN+rVV10", "program": "dft", "energy_above_hull_meV_per_atom": 103, "band_gap_eV": 1.45, "magnetic_order": "antiferromagnetic"}, "notes_on_the_results": {"notes": ["The remaining notes are on the crystal's structure and ground state.", "The crystal's relaxation moved far from the starting structure."]}, "run_times": {"this_property": ["HSE06 single point with band energies (18 atoms, 18 k-points, bands at 8 k-points, spin-polarised): 35 s on 32 vCPUs (AMD EPYC)."]}}